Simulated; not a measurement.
{"series": "Capture at the levels of Cl_As in zinc-blende GaAs", "what_changes": "the charge", "about": "These values are gathered from the members' own records, and the series may have further members that aren't given here. A pair of members is compared in the methods that have both. The methods disagree on it if two put it in opposite orders, each by more than any stated margin, and it's otherwise too close to tell if one is within that margin. Signs are counted likewise. A percentage is null where the mean size is within the margin. Agreement between methods doesn't show that they're right.", "quantities": [{"quantity": "the level above the valence band, in eV", "methods_and_checks": ["DFT, in supercells of 120 to 224 sites, with the screened hybrid HSE06, r²SCAN with 1/ε∞ of exact exchange (DD-r²SCAN), the middle-range hybrid HISS and plain r²SCAN. Each has its own band edges and its own curves, along the line between the two charges' minima. A small v is a vacancy. HSE06's levels passed their lab check, missing 55 measured ones, mostly in Si, Ge and GaN, by 0.13 eV on average (10% of the gap), while HISS's and r²SCAN's failed it. HSE06's differences within a host missed by 0.14 eV, nearly their own mean size, its only three in oxides were about 0.4 eV too shallow, and no gate oxide or silicon nitride was checked."], "members": [{"member": "(+2/+1)", "note": "+1 is never the stable charge. It's outside the gap in r²SCAN.", "HSE06": 1.28, "DD-r²SCAN": 1.22, "HISS": 1.47}, {"member": "(+1/0)", "note": "+1 is never the stable charge. Its own record has further notes.", "HSE06": 0.9, "DD-r²SCAN": 0.97, "HISS": 1.23, "r²SCAN": 0.73}]}, {"quantity": "the mean of the two charges' relaxation energies, in eV", "methods_and_checks": ["DFT, in supercells of 120 to 224 sites, with the screened hybrid HSE06, r²SCAN with 1/ε∞ of exact exchange (DD-r²SCAN), the middle-range hybrid HISS and plain r²SCAN. Each has its own band edges and its own curves, along the line between the two charges' minima. A small v is a vacancy. These missed their lab check: 20 in HSE06, mostly in GaN, were too large by 0.17 eV on average (53% of their mean), as an offset and not a factor, though changes within a host were good to 28%."], "members": [{"member": "(+2/+1)", "note": "+1 is never the stable charge. HSE06's, DD-r²SCAN's, HISS's and r²SCAN's rest on an extended curve."}, {"member": "(+1/0)", "note": "+1 is never the stable charge. Its own record has further notes. HSE06's, DD-r²SCAN's, HISS's and r²SCAN's rest on an extended curve."}]}, {"quantity": "the classical barrier to capturing an electron, in eV, where the level is in the gap and the curves give one under 2.5", "methods_and_checks": ["DFT, in supercells of 120 to 224 sites, with the screened hybrid HSE06, r²SCAN with 1/ε∞ of exact exchange (DD-r²SCAN), the middle-range hybrid HISS and plain r²SCAN. Each has its own band edges and its own curves, along the line between the two charges' minima. A small v is a vacancy. These missed their lab check: half of 16 in HSE06 were 0.12 to 2.3 eV where the measured activation energy is under 0.09, so a high one doesn't show that the real capture is slow."], "members": [{"member": "(+2/+1)", "note": "+1 is never the stable charge. HSE06's, DD-r²SCAN's and HISS's rest on an extended curve.", "HSE06": 0.03, "DD-r²SCAN": 0.02, "HISS": 0.0}, {"member": "(+1/0)", "note": "+1 is never the stable charge. Its own record has further notes."}]}, {"quantity": "the classical barrier to capturing a hole, in eV, where the level is in the gap and the curves give one under 2.5", "methods_and_checks": ["DFT, in supercells of 120 to 224 sites, with the screened hybrid HSE06, r²SCAN with 1/ε∞ of exact exchange (DD-r²SCAN), the middle-range hybrid HISS and plain r²SCAN. Each has its own band edges and its own curves, along the line between the two charges' minima. A small v is a vacancy. These missed their lab check: half of 16 in HSE06 were 0.12 to 2.3 eV where the measured activation energy is under 0.09, so a high one doesn't show that the real capture is slow."], "members": [{"member": "(+2/+1)", "note": "+1 is never the stable charge. HSE06's and DD-r²SCAN's rest on an extended curve."}, {"member": "(+1/0)", "note": "+1 is never the stable charge. Its own record has further notes. HSE06's, DD-r²SCAN's, HISS's and r²SCAN's rest on an extended curve.", "HSE06": 0.04, "DD-r²SCAN": 0.03, "HISS": 0.02, "r²SCAN": 0.09}]}]}